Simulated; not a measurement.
{"formula": "Mg3CdTe4", "space_group": "P-4m2", "property": "band gap's change with temperature", "method": {"name": "the non-adiabatic theory of Allen, Heine and Cardona, with r²SCAN's electrons and harmonic phonons from displaced atoms in a supercell, and a learned potential's thermal expansion", "program": "VASP 6.6.1, with our DFT code for the Born charges, the electronic permittivity and the expansion's effect on the gap; UPET 0.3.1 for the learned potentials; phonopy 4.13.0 to test the phonons; and our own scripts for the force constants, the longest polar waves, Fröhlich's estimate and the expansion", "known_error": "In our tests on tetrahedral group IV, III–V and II–VI semiconductors, 12 slopes near 300 K were typically 12% off measurement, mostly too gentle, and 15 zero-point shifts 40% off (most against the values in Miglio et al., arXiv:2011.12765), mostly too large in size, but other crystals may err far more: in LiH the method missed nearly all of the gap's measured fall from 0 to 300 K."}, "notes": ["Each shift, and each change of the cell, is from the static crystal, whose atoms are at rest. A band edge's shift is positive upward in energy. The edges' wave vectors are the ground state's, and a real or warm crystal may order its valleys otherwise. Excitons, spin–orbit coupling and the phonons' anharmonicity are left out.", "The thermal expansion is by the quasi-harmonic approximation to first order, in the learned potential PET-OMAD, on a structure that the potential relaxed and DFT didn't. Its strains are put on the cell that is given, and DFT gives their effect on the gap.", "Such potentials' expansions are typically 10 to 20% off measurement, and sometimes far more, and they often err on which axis expands more.", "The phonons were calculated in one supercell, of 64 atoms and with one wave vector for its electrons, and interpolated to a mesh of 22×22×8, with a correction for longer polar waves.", "A broadening of the levels by 20 meV leaves the polar phonons' part of the slope unsure by about 20%, and usually too steep.", "The interpolation has the atoms' dipoles but not their quadrupoles, which overstates the piezoelectric coupling to sound, and can steepen the gap's fall by a few hundredths of a meV/K.", "With Te, spin–orbit coupling can change an edge and its shift.", "The vibrations are calculated without rVV10, in the cell that was relaxed with it.", "Fröhlich's binding, αħω, is what the field of the polar phonons alone would give a carrier at its band edge, and is only for comparison. Its mass is the square of the mean of √m over directions and over the edge's bands, a polar phonon's energy from the edge.", "The gap at 300 K is the ground state's gap without spin–orbit coupling plus the shift, so it has that gap's error.", "The remaining notes are on the crystal's structure and ground state.", "The gap in r²SCAN+rVV10 is typically 20 to 30% too narrow, by our tests.", "With spin–orbit coupling a gap in r²SCAN+rVV10 is usually too narrow, so it needn't be nearer the real one than the gap without."], "structure": {"cell": {"a": 4.571, "c": 12.894}, "sites": [["Mg", "1a", 0, 0, 0], ["Mg", "2f", 0.5, 0.5, 0.2484], ["Cd", "1d", 0, 0, 0.5], ["Te", "2g", 0, 0.5, 0.1243], ["Te", "2g", 0, 0.5, 0.6285]], "relaxed_in": "r²SCAN+rVV10", "starting_structure": "a calculated one, made by putting other elements into a structure from the Materials Project or the Crystallography Open Database and relaxing it with the learned potential PET-OMat"}, "values": {"slope_at_300_K_meV_per_K": -0.77, "zero_point_shift_meV": -102, "shift_at_300_K_meV": -277, "change_from_0_to_300_K_meV": -175, "band_gap_at_300_K_in_r²SCAN+rVV10_eV": 2.18, "by_vibrations_at_a_fixed_lattice": {"slope_at_300_K_meV_per_K": -0.66, "zero_point_shift_meV": -83, "shift_at_300_K_meV": -239}, "by_thermal_expansion": {"slope_at_300_K_meV_per_K": -0.11, "zero_point_shift_meV": -19, "shift_at_300_K_meV": -38}, "valence_edge_at_a_fixed_lattice": {"at": "Γ", "slope_at_300_K_meV_per_K": 0.36, "zero_point_shift_meV": 50, "shift_at_300_K_meV": 133}, "conduction_edge_at_a_fixed_lattice": {"at": "Γ", "slope_at_300_K_meV_per_K": -0.3, "zero_point_shift_meV": -32, "shift_at_300_K_meV": -106}, "frohlich_coupling": {"hole": 1.1, "electron": 0.53}, "frohlich_binding_meV": {"hole": 34, "electron": 16}, "frohlich_mass_m_e": {"hole": 0.87, "electron": 0.19}, "mean_electronic_permittivity": 5.5, "mean_static_permittivity": 7.9, "mean_polar_phonon_meV": 29, "mean_phonon_meV": 18, "rms_displacement_along_one_axis_pm": {"Mg": {"0 K": 6.3, "300 K": 13.9}, "Cd": {"0 K": 4.8, "300 K": 15.0}, "Te": {"0 K": 4.4, "300 K": 12.7}}, "volume_change_in_a_learned_potential_percent": {"0 K": 0.45, "300 K": 0.73}, "axes_change_at_300_K_in_a_learned_potential_percent": {"a": -0.12, "c": 0.97}}, "measured": ["Measured on Mg3CdTe4 (alloy, F-43m): band gap 2.8 eV (film)."], "ground_state": {"method": "r²SCAN+rVV10", "program": "our DFT code", "energy_above_hull_meV_per_atom": 2, "band_gap_eV": 2.46, "band_gap_with_spin_orbit_eV": 2.21, "magnetic_order": "none"}, "notes_on_the_results": {"notes": ["A second learned potential, PET-MAD, gives its own expansion, likewise of a structure that it relaxed, which moves the gap by −15 meV at 0 K and −17 meV at 300 K, with a slope of −0.184 meV/K.", "Halving that mesh moves the shifts at 0 and 300 K by 11 and 0 meV, and the slope by 0.05 meV/K.", "In VASP's runs for the vibrations, the gap between the wave vectors of the ground state's edges is 2.49 eV before any shift."]}, "run_times": {"this_property": ["Our DFT code, r²SCAN single point (8 atoms, 72 k-points): 11 s on 4 vCPUs (AMD EPYC).", "Our DFT code, r²SCAN DFPT permittivity and Born charges with their ground state (8 atoms, 72 k-points, further k-points of its own for the field's response): 69 s on 4 vCPUs (AMD EPYC 9R45).", "The learned potential PET-OMAD, relaxation, and quasi-harmonic phonons in supercells (8-atom unit cell): 1.9 min on 4 vCPUs (AMD EPYC).", "Our DFT code, r²SCAN+rVV10 single point, 7 runs (8 atoms, 128 k-points): 10 to 13 s each on 4 vCPUs (AMD EPYC), summing to 82 s.", "Our DFT code, r²SCAN+rVV10 single point with band energies, 7 runs (8 atoms, 32 k-points, bands at 30 k-points): 9 to 18 s each on 4 vCPUs (AMD EPYC), summing to 87 s.", "The learned potential PET-MAD, relaxation, and quasi-harmonic phonons in supercells (8-atom unit cell): 2.6 min on 4 vCPUs (AMD EPYC)."]}}